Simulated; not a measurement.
{"step": "Al(CH3CH(CH2)CH3)(MeCp)* → Al(MeCp)* + CH3CH(CH2)CH3*", "abbreviations": {"CH3CH(CH2)CH3": "isobutyl, C4H9", "MeCp": "methylcyclopentadienyl, C6H7"}, "face": "Al₃Sc(111)", "about": "Part of a network of reactions for the thermal atomic layer deposition of Al3Sc on itself. The slab was cut from the crystal at rev-vdW-DF2's lattice (a = 4.094 Å), and is 7.3 Å thick, with its lowest 50% of atoms held and Al and Sc outermost. In rev-vdW-DF2 it had the lowest surface energy of 9 endings of 5 low-index faces that aren't polar, each in its smallest cell, at chemical potentials midway between those of the film's equilibria with its two neighbouring solids. In rev-vdW-DF2's tests of this slab with Cl, CO and an adatom, a finer k-mesh than the energies' moved an energy of adsorption by up to 0.03 eV (2.3%), a wider cell (where the site was the same) by 0.04 eV (2.8%), and more held layers by 0.11 eV (7.6%), where the percentages are of those energies' mean size.", "method": "Plane-wave PAW DFT in our DFT code. rev-vdW-DF2 made the structures and vibrations, from starts that learned potentials proposed, and r²SCAN+rVV10, optB88-vdW and RPBE are single points on those structures. optB88-vdW is close kin to rev-vdW-DF2, so their agreement shows little, and RPBE has no dispersion, so it binds large fragments too weakly. A star marks what is adsorbed. Each fragment is alone in its cell on a clean face, where a film that grows is crowded and rough. Energies are electronic, with no zero-point energy unless they say so. The slab is Al84Sc28, with its lowest 56 atoms held, in a cell of 2.03 nm² by 25 Å, with a dipole correction. Its k-mesh is 2×2 shifted for structures and 2×2 shifted for energies, which are extrapolated from a Gaussian smearing of 0.2 eV. Each energy had a search for lower electronic states. rev-vdW-DF2's also tested for a magnet, and the other methods have spin only where it found one. Wavenumbers are with the slab held still, so by the reduced mass the stretch of a bond to one of its atoms is too low, by up to about half where that atom is much the lighter. Reactants and products are each at their lowest found, and apart, from runs that aren't among those timed here. Atoms count as bonded within 1.22 times the sum of their covalent radii plus 0.1 Å, and hollows of different stacking aren't told apart.", "search": "The learned potential PET-MAD began 18 scans and 40 guesses with the bonds half made, and refined the lowest, which it also tried at 24 other places. Another learned potential climbed from 32 copies of the lowest tops. DFT tried 4 of the lowest paths, and a lower one may exist. Moves between sites and conformers are taken to be faster than the step. One calculator jumped between all these structures, which is the likely cause of any warning on its trajectory's energy.", "known_errors": ["Against 15 barriers of small molecules on Ru, Rh, Ir and NiAl, derived from measurements (three are those of functionals that match molecular beams, one of them RPBE), the mean absolute error was 0.41 eV (46% of the mean size) in rev-vdW-DF2, 0.50 (55%) in r²SCAN+rVV10, 0.35 (39%) in optB88-vdW and 0.16 (18%) in RPBE. On average rev-vdW-DF2 put the 7 from the gas 0.56 eV (77%) too low, the 5 splittings on the surface 0.29 eV (31%) too low and the 3 recombinations 0.28 eV (22%) too high. In rev-vdW-DF2, 29 differences between them of over 0.2 eV (0.87 on average) were 58% off, and 86% had the right sign. So rev-vdW-DF2 missed our pass mark (0.2 eV and 25%, with differences under 50% off and 85% right in sign). RPBE met it. Trends between faces are barely tested. No measured case had a halogen, a precursor or a large ligand, or was on Mo or a silicide.", "In all 26 whole reactions that were checked against tabulated enthalpies (of metal halides, carbonyls and RuO₄), all four methods put the way from the gaseous precursor to the film too far uphill, by a mean 1.6 to 1.9 eV a molecule (47% to 57% of the mean size). Their spread doesn't show this error, and how it's shared among the steps is unknown.", "A random 162 steps were searched again on PET-MAD alone, about three times as hard and from another seed. In rev-vdW-DF2 its top was over 0.1 eV lower (about 14% of a typical barrier) in 24, and that much higher in 11. Only 10 of the lower ones were converged saddles that lead to the products, and those were at most 0.5 eV lower.", "As a test of the program alone, VASP made r²SCAN+rVV10 single points on the same structures for 1099 steps of smaller fragments without spin. Its barriers differed from our DFT code's by a mean 0.004 eV (0.6% of their mean size), and by at most 0.03."], "outcome": "The top is a saddle that was converged on DFT's forces, with a negative curvature along its mode. DFT relaxations from its two sides gave the structures before and after it. Those could stop at 0.05 eV/Å, so either may be a shelf and no true minimum.", "top_above_the_reactants_eV": {"rev-vdW-DF2": 0.69, "r²SCAN+rVV10": 0.67, "optB88-vdW": 0.75, "RPBE": 0.68, "range": "0.08 eV, 11% of their mean size (0.08 eV without RPBE)"}, "reaction_energy_eV": {"rev-vdW-DF2": -0.14, "r²SCAN+rVV10": -0.31, "optB88-vdW": -0.03, "RPBE": -0.38, "range": "0.35 eV, 163% of their mean size (0.28 eV without RPBE)", "signs": "too near zero to tell"}, "rates": {"about": "By transition-state theory, at kT/h over the highest in free energy of the top and the two sides, with no tunnelling, diffusion or count of equivalent paths. Where two fragments meet, a constant is per site, and is to be multiplied by both coverages. The adsorbate's atoms vibrate harmonically on a rigid slab, with imaginary modes and those under 50 cm⁻¹ raised to that, which understates the entropy of what is loosely bound.", "°C": [200, 300, 400], "forward": {"rev-vdW-DF2_zero_point_change_to_the_top_eV": 0.0, "rev-vdW-DF2_prefactor_over_the_top_at_300_°C_per_s": "3.2e+12", "log10_rate_constant_per_s": {"rev-vdW-DF2": [5.2, 6.5, 7.4], "r²SCAN+rVV10": [5.3, 6.6, 7.5], "optB88-vdW": [4.5, 5.9, 6.9], "RPBE": [5.2, 6.5, 7.4], "range": [0.8, 0.7, 0.6], "range_without_RPBE": [0.8, 0.7, 0.6]}}, "backward": {"rev-vdW-DF2_zero_point_change_to_the_top_eV": -0.02, "rev-vdW-DF2_prefactor_over_the_top_at_300_°C_per_s": "1.2e+12", "log10_rate_constant_per_s": {"rev-vdW-DF2": [3.6, 5.1, 6.1], "r²SCAN+rVV10": [1.8, 3.6, 4.9], "optB88-vdW": [4.0, 5.5, 6.5], "RPBE": [1.0, 3.0, 4.3], "range": [3.0, 2.5, 2.2], "range_without_RPBE": [2.2, 1.9, 1.6]}}}, "in_rev-vdW-DF2": {"apart": {"Al(CH3CH(CH2)CH3)(MeCp)*": "Al to 2 Al and 1 Sc; C to 1 Sc (×2)", "Al(MeCp)*": "Al to 3 Al", "CH3CH(CH2)CH3*": "C to 1 Al and 1 Sc; C to 1 Sc; H to 1 Sc"}, "along_the_path": {"before": {"eV_against_the_top_on_the_structures_mesh": -0.63, "parting_Al1–C2_Å": 2.02, "bonded": "Al to 2 Al and 1 Sc; C to 1 Sc"}, "top": {"eV_against_the_top_on_the_structures_mesh": 0.0, "parting_Al1–C2_Å": 2.78, "bonded": "Al to 3 Al and 1 Sc; C to 1 Al"}, "after": {"eV_against_the_top_on_the_structures_mesh": -0.33, "parting_Al1–C2_Å": 4.81, "bonded": "Al to 2 Al and 1 Sc; C to 1 Al; H to 1 Sc"}}, "at_the_top": {"bonds_to_the_slab_Å": {"Al1–Al(s)": [2.68, 2.71, 3.12], "Al1–Sc(s)": [3.04], "C2–Al(s)": [2.15]}, "own_bonds_Å": {"C2–C5": 1.55, "C5–C7": 1.54, "C5–C11": 1.53, "Al1–C19": 2.37, "C15–C19": 1.49, "Al1–C20": 2.19, "C19–C20": 1.42, "Al1–C22": 2.26, "C20–C22": 1.44, "Al1–C24": 2.46, "C22–C24": 1.41, "Al1–C26": 2.49, "C19–C26": 1.43, "C24–C26": 1.42}, "bader_charge_e": -0.77, "bader_charges_e": {"Al1": 0.79, "C2": -0.67, "C5": 0.09, "C7": 0.02, "C11": -0.04, "C15": 0.03, "C19": -0.14, "C20": -0.31, "C22": -0.26, "C24": -0.13, "C26": -0.21}, "work_function_eV": {"clean": 4.43, "with_it": 3.84}, "d_band_centre_of_the_bonded_atoms_when_clean_eV": 1.96, "largest_move_of_a_slab_atom_Å": 0.36, "wavenumbers_cm-1": "104i 37 47 58 65 73 83 101 112 119 146 173 180 189 238 269 280 315 324 360 396 412 464 509 571 588 624 770 782 784 831 842 872 904 915 926 941 961 984 1006 1011 1027 1028 1064 1101 1155 1179 1212 1218 1286 1297 1311 1329 1357 1362 1371 1381 1390 1414 1423 1440 1441 1443 1471 1479 2794 2838 2866 2919 2921 2926 2939 2977 2983 2989 3002 3008 3057 3123 3127 3147", "structure_Å": "Al1 0.00 0.00 1.99; C2 0.96 -2.56 2.47; H3 1.58 -1.82 3.00; H4 1.69 -3.37 2.29; C5 -0.14 -3.12 3.41; H6 -0.37 -2.34 4.16; C7 0.39 -4.34 4.18; H8 -0.35 -4.71 4.91; H9 1.32 -4.09 4.72; H10 0.62 -5.16 3.49; C11 -1.46 -3.48 2.73; H12 -1.32 -4.36 2.06; H13 -2.23 -3.78 3.46; H14 -1.87 -2.61 2.17; C15 2.05 2.15 3.72; H16 2.13 2.80 4.60; H17 2.29 2.76 2.83; H18 2.81 1.36 3.80; C19 0.67 1.58 3.63; C20 0.24 0.32 4.14; H21 0.86 -0.38 4.69; C22 -1.18 0.19 3.91; H23 -1.81 -0.64 4.21; C24 -1.61 1.37 3.25; H25 -2.62 1.57 2.90; C26 -0.48 2.20 3.05; H27 -0.48 3.19 2.58; Sc(s) -0.66 2.13 -0.07; Al(s) -1.43 -0.70 -0.16; Al(s) 1.69 0.37 -0.09; Al(s) 0.92 -2.47 0.33"}}, "notes": ["Whatever has over nine atoms other than H is in a wider cell than the rest. Each energy is taken against its own cell's clean slab."], "run_times": ["a search for a fragment's poses with the learned potential PET-MAD (139 atoms): 1,750 s on 16 vCPUs (AMD EPYC).", "a search for a step's saddles with the learned potential PET-MAD (139 atoms): 2,259 s on 16 vCPUs (Intel Xeon).", "rev-vdW-DF2 search for a saddle and its ends in our DFT code, with the learned potential PET-MAD choosing the steps, 2 runs (139 atoms): 1,656 to 2,537 s each on 16 vCPUs (Intel Xeon).", "rev-vdW-DF2 relaxation of a slab in our DFT code (112 atoms): 53 s on 16 vCPUs (AMD EPYC).", "rev-vdW-DF2 single point on a slab in our DFT code, with a search for lower electronic states, 3 runs (112 to 139 atoms): 30 to 332 s each on 16 vCPUs (AMD EPYC, Intel Xeon).", "r²SCAN+rVV10 single point on a slab in our DFT code, with a search for lower electronic states, 2 runs (112 to 139 atoms): 122 to 126 s each on 16 vCPUs (AMD EPYC).", "optB88-vdW single point on a slab in our DFT code, with a search for lower electronic states, 2 runs (112 to 139 atoms): 43 to 105 s each on 16 vCPUs (AMD EPYC, Intel Xeon).", "RPBE single point on a slab in our DFT code, with a search for lower electronic states, 2 runs (112 to 139 atoms): 31 to 51 s each on 16 vCPUs (AMD EPYC).", "searches for saddles and their ends with a learned potential, and not DFT (139 atoms): 18 s on one shared H100.", "rev-vdW-DF2 force constants of an adsorbate by finite differences in our DFT code, 5 runs (139 atoms): 630 to 1,360 s each on 16 vCPUs (AMD EPYC, Intel Xeon)."]}